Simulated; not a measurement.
{"material": "amorphous Si₀.₈Al₀.₂O₀.₄₂N₀.₉₉ on GaN", "family": "amorphous insulators on GaN and silicon carbide", "design": {"channel": "GaN", "host": "Si", "guest": "Al", "share": 0.2, "nitrogen": 0.7}, "what": "one cell of amorphous Si₀.₈Al₀.₂O₀.₄₂N₀.₉₉", "formula": "Al11N53O23Si43", "method": "Quenched from the melt with the learned potential PET-MAD, which also gave the vibrations, and relaxed with its cell in r²SCAN (our DFT code). The gap with vibrations is from one snapshot, so its difference from the gap at rest is noisy. A gap is at Γ. It passes over one filled level for every 20 anions, and up to as many empty ones that are spread over fewer than ten atoms. The optical permittivity is from r²SCAN in VASP.", "check_against_measurements": {"summary": "Barriers for holes were compared with 18 photoemission values from three groups, mostly of simple oxides on GaN. A change of insulator within one group's values was 0.63 eV off, against 1.03 eV for predicting no change, but among the metal oxides alone it was hardly better than predicting no change. Barriers for electrons failed the same check (1.6 eV off, no better than no change), and oxynitrides, the interface's own dipole and the other properties are unchecked.", "properties": {"barrier for holes": {"bar": "missed, with an error in a change of 0.63 eV, where 0.5 was allowed and predicting no change gives 1.03", "least_change_taken_as_resolved": "0.65 eV"}}, "failed": {"barrier for electrons": "an error in a change of 1.63 eV, against a bar of 0.50 and 1.60 for predicting no change"}}, "known_limit": "Against 12 measured cases on GaN and SiC, ten of this method's conduction edges were within about 0.8 eV, as often high as low. MgO's was about 3 eV too low, and that of an oxide of Al and Ti 1.5 eV too high. So a change in the barrier for electrons between insulators was no better than predicting none.", "caveats": ["By our own rule, a cell is partly crystallised if its cations' strongest Bragg peak is over half a perfect crystal's. Glassy ones have 0.15 to 0.4 of it, and some lie between.", "The hybrid's gaps of these glasses can miss those of real films by about 2 eV either way. Silica's is 9.9 eV against a measured 8.9 (Afanas'ev and Stesmans, 2000), and MgO's barriers on GaN are 2.3 eV for holes and 0.1 for electrons, against a measured 1.2 and 2.8 (Supardan and colleagues, 2019)."], "quench_ps": 13.8, "partly_crystallised": false, "density_g_cm3": 2.52, "optical_permittivity_zz": 3.179, "gap_ev": {"r2scan": 3.262, "hse06": 4.164, "dielectric_dependent_pbe0": 5.466, "dielectric_dependent_pbe0_with_vibrations": 5.881}, "cations": {"Al": {"anions_around": 4.091, "median_bond_angstrom": 1.89}, "Si": {"anions_around": 3.953, "median_bond_angstrom": 1.714}}, "largest_force_left_ev_angstrom": 0.032, "structure_from_learned_potential": {"lattice_angstrom": [[12.031, 0.0, 0.0], [0.0, 12.031, 0.0], [0.0, 0.0, 12.031]], "sites_fractional": [["O", 0.2337, 0.5301, 0.3609], ["N", 0.6588, 0.4169, 0.2748], ["N", 0.5144, 0.9158, 0.7579], ["N", 0.8932, 0.732, 0.5012], ["Si", 0.0095, 0.8054, 0.5398], ["N", 0.0698, 0.1123, 0.6963], ["N", 0.6341, 0.168, 0.664], ["Si", 0.2793, 0.6481, 0.2924], ["N", 0.5505, 0.8047, 0.1489], ["Al", 0.0035, 0.3241, 0.1056], ["Si", 0.9158, 0.6657, 0.377], ["Si", 0.8987, 0.4687, 0.4198], ["Si", 0.9423, 0.4212, 0.6501], ["Si", 0.3776, 0.9031, 0.7791], ["Si", 0.1137, 0.522, 0.2812], ["Al", 0.8239, 0.6339, 0.6021], ["N", 0.7186, 0.6046, 0.7232], ["N", 0.3594, 0.1893, 0.0819], ["Al", 0.0916, 0.2101, 0.5602], ["Si", 0.7148, 0.542, 0.2556], ["N", 0.0601, 0.8696, 0.4215], ["N", 0.4257, 0.3667, 0.918], ["N", 0.5997, 0.2657, 0.8355], ["N", 0.8224, 0.5647, 0.3481], ["Al", 0.157, 0.2147, 0.7863], ["Si", 0.6177, 0.067, 0.5657], ["O", 0.818, 0.0524, 0.0668], ["Si", 0.5883, 0.3284, 0.2088], ["N", 0.5629, 0.7395, 0.9222], ["N", 0.9898, 0.9678, 0.2062], ["O", 0.2568, 0.4694, 0.8091], ["Al", 0.3432, 0.0254, 0.5617], ["N", 0.6568, 0.4703, 0.9106], ["N", 0.4828, 0.8156, 0.3693], ["Si", 0.1274, 0.9706, 0.1796], ["Si", 0.3833, 0.1661, 0.2256], ["N", 0.0945, 0.4056, 0.2147], ["Si", 0.6375, 0.7928, 0.049], ["N", 0.0694, 0.4941, 0.6711], ["N", 0.2028, 0.3068, 0.6635], ["Al", 0.3484, 0.5576, 0.1163], ["Si", 0.9558, 0.8833, 0.312], ["O", 0.098, 0.6978, 0.58], ["N", 0.8452, 0.5958, 0.9366], ["N", 0.3742, 0.5889, 0.9723], ["O", 0.0258, 0.2742, 0.8343], ["Si", 0.1893, 0.1414, 0.3681], ["N", 0.7822, 0.5502, 0.1257], ["Si", 0.408, 0.3217, 0.0545], ["N", 0.4018, 0.6436, 0.2317], ["N", 0.1941, 0.0071, 0.3033], ["O", 0.4139, 0.7284, 0.574], ["Si", 0.8538, 0.6617, 0.0608], ["O", 0.6455, 0.0152, 0.3161], ["Si", 0.2262, 0.9954, 0.9306], ["N", 0.9666, 0.2861, 0.6153], ["O", 0.9871, 0.694, 0.0785], ["Si", 0.9558, 0.1978, 0.7228], ["N", 0.8385, 0.2135, 0.7995], ["N", 0.6606, 0.9081, 0.9686], ["Si", 0.7826, 0.4819, 0.9986], ["Si", 0.4441, 0.6773, 0.8876], ["O", 0.9457, 0.7506, 0.2778], ["O", 0.1312, 0.6801, 0.7939], ["N", 0.1767, 0.6229, 0.1921], ["N", 0.2723, 0.5428, 0.5997], ["O", 0.6089, 0.0811, 0.1015], ["Si", 0.374, 0.4862, 0.8725], ["Si", 0.3786, 0.7846, 0.4604], ["O", 0.77, 0.7642, 0.0747], ["N", 0.2512, 0.7368, 0.3997], ["Si", 0.7007, 0.0353, 0.0111], ["Si", 0.2242, 0.1671, 0.028], ["N", 0.4915, 0.0347, 0.5083], ["O", 0.6243, 0.6405, 0.2849], ["N", 0.5189, 0.2172, 0.2595], ["Si", 0.9441, 0.2204, 0.333], ["Si", 0.5834, 0.8669, 0.8628], ["O", 0.6926, 0.0828, 0.8864], ["Si", 0.1975, 0.8885, 0.3866], ["Si", 0.1148, 0.7234, 0.1092], ["Si", 0.2106, 0.3318, 0.1773], ["N", 0.9671, 0.2145, 0.194], ["O", 0.1535, 0.8344, 0.1773], ["N", 0.7352, 0.0186, 0.5254], ["N", 0.0634, 0.1876, 0.4118], ["Si", 0.2033, 0.4507, 0.6832], ["N", 0.8694, 0.4919, 0.5535], ["N", 0.4339, 0.0334, 0.2624], ["N", 0.1842, 0.0286, 0.063], ["Al", 0.1746, 0.6014, 0.489], ["Si", 0.2029, 0.7639, 0.8653], ["N", 0.8783, 0.3686, 0.0002], ["Si", 0.5588, 0.286, 0.6995], ["Si", 0.7664, 0.0231, 0.3921], ["O", 0.1867, 0.7374, 0.9944], ["N", 0.8384, 0.1252, 0.3309], ["O", 0.9086, 0.3456, 0.3767], ["Si", 0.4572, 0.9602, 0.3835], ["N", 0.286, 0.9669, 0.6903], ["Si", 0.5689, 0.0824, 0.2295], ["N", 0.5529, 0.3302, 0.0732], ["N", 0.4696, 0.5694, 0.7833], ["N", 0.3388, 0.7533, 0.8063], ["O", 0.8335, 0.909, 0.3578], ["O", 0.4409, 0.2745, 0.6385], ["N", 0.9208, 0.6648, 0.7203], ["N", 0.8782, 0.4399, 0.7778], ["N", 0.3222, 0.9184, 0.4563], ["Si", 0.0512, 0.6327, 0.6976], ["Al", 0.3164, 0.2564, 0.5811], ["Al", 0.3692, 0.6357, 0.6729], ["N", 0.0292, 0.5633, 0.3919], ["Si", 0.5721, 0.3582, 0.9358], ["N", 0.2613, 0.2268, 0.2755], ["N", 0.2569, 0.1441, 0.5023], ["O", 0.0305, 0.8856, 0.6439], ["O", 0.1498, 0.899, 0.8532], ["O", 0.5944, 0.4168, 0.6821], ["N", 0.1493, 0.2788, 0.0578], ["N", 0.3295, 0.4081, 0.1378], ["O", 0.3463, 0.9381, 0.9118], ["Si", 0.5228, 0.7274, 0.2561], ["Al", 0.1297, 0.9688, 0.7072], ["N", 0.2259, 0.131, 0.888], ["Si", 0.7014, 0.1757, 0.7944], ["Al", 0.8922, 0.0858, 0.1847], ["Si", 0.899, 0.3316, 0.8664], ["Si", 0.6187, 0.5194, 0.7704], ["Si", 0.8408, 0.5812, 0.7996]]}, "structure_after_r2scan": {"lattice_angstrom": [[11.685, -0.014, -0.206], [-0.014, 12.21, 0.001], [-0.206, 0.001, 12.081]], "sites_fractional": [["O", 0.2417, 0.5319, 0.3596], ["N", 0.6542, 0.4215, 0.2725], ["N", 0.5186, 0.9121, 0.7588], ["N", 0.8897, 0.7276, 0.4986], ["Si", 0.0081, 0.8036, 0.5387], ["N", 0.0663, 0.1146, 0.6948], ["N", 0.6389, 0.172, 0.6665], ["Si", 0.2829, 0.6501, 0.2926], ["N", 0.5515, 0.8199, 0.1541], ["Al", 0.9999, 0.3234, 0.1072], ["Si", 0.9158, 0.6637, 0.3758], ["Si", 0.8918, 0.4672, 0.4192], ["Si", 0.9348, 0.4203, 0.6485], ["Si", 0.3788, 0.9042, 0.7808], ["Si", 0.1155, 0.5221, 0.2809], ["Al", 0.8175, 0.632, 0.5989], ["N", 0.7131, 0.605, 0.7219], ["N", 0.3586, 0.1896, 0.085], ["Al", 0.0828, 0.2097, 0.5604], ["Si", 0.7132, 0.5429, 0.2477], ["N", 0.0594, 0.8667, 0.4216], ["N", 0.4216, 0.3678, 0.9205], ["N", 0.5984, 0.268, 0.8351], ["N", 0.8225, 0.563, 0.3424], ["Al", 0.1612, 0.2154, 0.7843], ["Si", 0.628, 0.0736, 0.5679], ["O", 0.8287, 0.0616, 0.0541], ["Si", 0.5932, 0.3246, 0.2073], ["N", 0.5623, 0.7409, 0.9295], ["N", 0.9852, 0.9636, 0.205], ["O", 0.2505, 0.4656, 0.8078], ["Al", 0.3488, 0.0236, 0.5615], ["N", 0.6541, 0.4698, 0.9104], ["N", 0.4921, 0.8165, 0.3727], ["Si", 0.127, 0.9681, 0.1803], ["Si", 0.3829, 0.1647, 0.228], ["N", 0.0954, 0.407, 0.2146], ["Si", 0.6365, 0.797, 0.055], ["N", 0.0656, 0.4932, 0.6647], ["N", 0.2006, 0.3059, 0.6586], ["Al", 0.35, 0.5552, 0.1186], ["Si", 0.9528, 0.8804, 0.3106], ["O", 0.1015, 0.6982, 0.5801], ["N", 0.8454, 0.5962, 0.9349], ["N", 0.3711, 0.5879, 0.974], ["O", 0.0317, 0.2793, 0.8316], ["Si", 0.1866, 0.1395, 0.3695], ["N", 0.7833, 0.548, 0.1214], ["Si", 0.408, 0.3193, 0.055], ["N", 0.4049, 0.6489, 0.229], ["N", 0.1914, 0.0075, 0.3059], ["O", 0.4189, 0.7265, 0.5745], ["Si", 0.8526, 0.66, 0.0595], ["O", 0.6316, 0.0056, 0.3295], ["Si", 0.2266, 0.9951, 0.9319], ["N", 0.9566, 0.2862, 0.6159], ["O", 0.9873, 0.6973, 0.0778], ["Si", 0.9526, 0.1999, 0.7236], ["N", 0.8401, 0.2137, 0.8073], ["N", 0.668, 0.9069, 0.9718], ["Si", 0.7839, 0.4819, 0.9952], ["Si", 0.4412, 0.6766, 0.891], ["O", 0.9402, 0.7492, 0.2776], ["O", 0.1312, 0.676, 0.7966], ["N", 0.1769, 0.6219, 0.1905], ["N", 0.273, 0.5411, 0.5998], ["O", 0.6193, 0.0729, 0.1088], ["Si", 0.3698, 0.4869, 0.8746], ["Si", 0.3853, 0.7874, 0.4616], ["O", 0.7696, 0.7602, 0.0819], ["N", 0.254, 0.737, 0.3981], ["Si", 0.7039, 0.0348, 0.0096], ["Si", 0.219, 0.1648, 0.0298], ["N", 0.5004, 0.0343, 0.5105], ["O", 0.6287, 0.6452, 0.2732], ["N", 0.5262, 0.2135, 0.2583], ["Si", 0.9358, 0.2217, 0.3315], ["Si", 0.5866, 0.8639, 0.8665], ["O", 0.6812, 0.0816, 0.8863], ["Si", 0.1992, 0.8892, 0.3879], ["Si", 0.1186, 0.7255, 0.1088], ["Si", 0.2122, 0.3305, 0.18], ["N", 0.9611, 0.2168, 0.1956], ["O", 0.1571, 0.8341, 0.1801], ["N", 0.7496, 0.0291, 0.5294], ["N", 0.058, 0.188, 0.4119], ["Si", 0.2021, 0.4483, 0.6787], ["N", 0.8578, 0.4899, 0.5502], ["N", 0.432, 0.034, 0.2641], ["N", 0.1818, 0.0261, 0.0632], ["Al", 0.1778, 0.6029, 0.4866], ["Si", 0.2011, 0.7661, 0.8651], ["N", 0.8816, 0.3713, 0.9986], ["Si", 0.5612, 0.2887, 0.698], ["Si", 0.7682, 0.0224, 0.3952], ["O", 0.188, 0.7438, 0.9948], ["N", 0.8273, 0.1237, 0.3231], ["O", 0.902, 0.3455, 0.3766], ["Si", 0.4797, 0.9621, 0.3827], ["N", 0.2873, 0.97, 0.6899], ["Si", 0.5685, 0.0791, 0.2297], ["N", 0.5596, 0.3224, 0.071], ["N", 0.4661, 0.5698, 0.7877], ["N", 0.3386, 0.7566, 0.8082], ["O", 0.8299, 0.9091, 0.3584], ["O", 0.4421, 0.2739, 0.6322], ["N", 0.9199, 0.6614, 0.7165], ["N", 0.8762, 0.4404, 0.7776], ["N", 0.3258, 0.9162, 0.4597], ["Si", 0.0532, 0.63, 0.6938], ["Al", 0.3129, 0.2542, 0.5763], ["Al", 0.3712, 0.6358, 0.6711], ["N", 0.0333, 0.5642, 0.3926], ["Si", 0.5711, 0.3572, 0.9357], ["N", 0.261, 0.2257, 0.2787], ["N", 0.2565, 0.1393, 0.5024], ["O", 0.0285, 0.8843, 0.6418], ["O", 0.148, 0.8994, 0.8514], ["O", 0.5912, 0.4186, 0.6835], ["N", 0.1452, 0.2757, 0.0614], ["N", 0.3337, 0.4061, 0.1394], ["O", 0.351, 0.9416, 0.9124], ["Si", 0.5256, 0.7351, 0.2547], ["Al", 0.1278, 0.972, 0.7042], ["N", 0.2221, 0.1291, 0.891], ["Si", 0.6997, 0.1766, 0.8003], ["Al", 0.8924, 0.0857, 0.1826], ["Si", 0.9031, 0.3343, 0.8664], ["Si", 0.6151, 0.5196, 0.7719], ["Si", 0.841, 0.5813, 0.7978]]}, "run_times": ["r²SCAN and HSE06 on the channel's crystal in our DFT code (4 atoms): 11 s on 16 vCPUs (Intel Xeon).", "melt, quench and vibrations of the glass with PET-MAD, 6 runs (130 atoms): 995 to 1,104 s each on 4 vCPUs (Intel Xeon).", "r²SCAN relaxation of the glass in our DFT code, 6 runs (130 atoms): 115 to 200 s each on 16 vCPUs (Intel Xeon).", "levels of the glass in our DFT code, once with HSE06 and twice with dielectric-dependent PBE0, 6 runs (130 atoms): 174 to 273 s each on 16 vCPUs (AMD EPYC, Intel Xeon).", "melt and quench of the insulator on the channel with PET-MAD, 10 runs (307 atoms): 1,317 to 4,318 s each on 16 vCPUs (AMD EPYC).", "r²SCAN relaxation of the stack in our DFT code, 10 runs (397 atoms): 263 to 667 s each on 16 vCPUs (AMD EPYC, Intel Xeon)."]}